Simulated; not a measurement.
{"formula": "Cs2HfF6", "space_group": "P-3m1", "property": "point defect", "of": {"defect": "interstitial H"}, "method": {"name": "r²SCAN supercell at one k-point, searched from several starting structures in PBEsol, relaxed in VASP, given its energies by single points in our DFT code, corrected for its size, and set against HSE06's band edges", "program": "VASP 6.6.1 for the supercells' structures, with our DFT code for their energies, our DFT code for the band edges and the permittivity, and pydefect 0.10.1 for the correction", "known_error": "Hydrogen's levels were 0.07 eV from measured ones on average in eight semiconductors, though in wide gaps it came out deep where a shallow state is also seen; formation energies were 0.5 eV off for Schottky and Frenkel pairs, nearly all in halides, and a like calculation of neutral oxygen vacancies was 0.8 eV off. All those tests but the oxygen vacancies' had VASP's energies for the supercells, and not our DFT code's. The cells weren't relaxed again in our DFT code, which would usually change the energies only slightly."}, "notes": ["Charges from +1 to −1 were calculated, in a supercell of 54 atoms whose images lie 10.0 Å apart. There, at one mean-value k-point, away from Γ, VASP relaxed ten defect structures with PBEsol, and then, with r²SCAN, the best at each charge that the defect held. A relaxation stops, often at its first step in the second functional, once it is predicted to gain under 4 meV more in the first or 8 meV in the second, and that gain is counted. One that runs out of steps may have up to 50 meV left. The size correction (after Kumagai and Oba) uses a static permittivity of 7.2 to 7.5 by axis.", "Only its likeliest places were calculated, so a lower one may have been missed. Only the nearest neighbours are listed, so longer bonds may be left out. HSE06 often makes so wide a gap too narrow, by a few tenths of an eV or, in the widest, by over 2 eV, so levels may lie further from one edge or both than is given, and one just inside the true gap may be missed. The edges' error also passes into the formation energies of charged states, and of those with a shallow or localised carrier.", "The remaining notes are on the crystal's structure and ground state.", "The gap of a halide in r²SCAN is typically 25 to 35% too narrow, by our tests."], "caution": "The crystal's structure or ground state is in some doubt; see the notes after the results.", "values": {"host_band_gap_eV": 9.58, "stable_charges": [1, -1], "transition_levels": [{"charges": "+1/-1", "above_valence_band_eV": 6.22, "below_conduction_band_eV": 3.36}], "formation_energy_with_fermi_level_at_valence_band_top_eV": {"+1": -3.82, "0": 3.32, "-1": 8.62}, "formation_energy_with_fermi_level_in_mid_gap_eV": 0.97, "growth_for_these_energies": {"favours_the_defect": "most", "chemical_potentials_from_elements_at_0_K_eV": {"H": -0.71}, "in_equilibrium_with": ["H₂ gas at 1000 K and 1 bar"]}}, "structure": {"cell": {"a": 6.382, "c": 4.982}, "sites": [["Cs", "2d", "1/3", "2/3", 0.3033], ["Hf", "1a", 0, 0, 0], ["F", "6i", 0.1514, 0.8486, 0.7778]], "relaxed_in": "r²SCAN", "starting_structure": "a measured one from the Crystallography Open Database"}, "ground_state": {"method": "r²SCAN", "program": "our DFT code", "energy_above_hull_meV_per_atom": 0, "magnetic_order": "none"}, "notes_on_the_results": {"notes": ["Aligned by the mean electrostatic potential, HSE06's valence-band top lies 1.04 eV below r²SCAN's, and its conduction-band bottom 0.27 eV above r²SCAN's, whose gap is 8.27 eV with the supercell's settings. These values leave out spin–orbit coupling, which narrows the ground state's gap by 0.06 eV. Unless it is said below, a deep level stays put while those edges move, so its depth changes by that edge's shift.", "The formation energies and levels are from single points in our DFT code with r²SCAN, at the same k-point, on the structures that VASP relaxed: the perfect cell's and the defect's at charges of +1, 0 and −1. The elements' energies are our DFT code's too, as the chemical potentials are. The structures, the spins and the orbitals that decide which states count are VASP's. So are r²SCAN's own gap and band edges above.", "The level (+1/−1) takes more than one electron at once (negative U), and there the charge 0 lies 0.92 eV higher.", "At a charge of +1, it has 2 F at 1.14 Å. At a charge of −1, it has 2 Hf at 2.01 Å and 6 F at 2.38 Å.", "H₂ is taken as no richer than at 1000 K and 1 bar, and all else is at 0 K. Steam and hydrogen's other gaseous compounds are counted only as solids at 0 K, so in a crystal that hydrogen reduces easily the true formation energy is higher. With the Fermi level less than 3.82 eV above the valence-band top, or less than 0.96 eV below the conduction-band bottom, its energy is below zero, so it would form until it had pushed the Fermi level back.", "The remaining notes are on the crystal's structure and ground state.", "Learned potentials relaxed some other structures of this formula and put them higher, and DFT didn't calculate them, so one may still be lower."]}, "run_times": {"this_property": ["Our DFT code, r²SCAN single point (9 atoms, 60 k-points): 3 s on 4 vCPUs (Intel Xeon Platinum 8488C).", "Our DFT code, HSE06 single point with band energies (9 atoms, 36 k-points, bands at 2 k-points): 36 s on 16 vCPUs (Intel Xeon).", "Our DFT code, r²SCAN single point with band energies (9 atoms, 150 k-points, bands at 4 k-points): 8 s on 4 vCPUs (Intel Xeon 6975P-C).", "Our DFT code, r²SCAN DFPT Γ-point phonons, permittivity and Born charges with their ground state (9 atoms, 60 k-points, further k-points of its own for the field's response): 32 s on 4 vCPUs (AMD EPYC).", "pydefect, finite-size charge corrections, 10 runs: 2 to 3 s each on 4 vCPUs (AMD EPYC), summing to 22 s.", "Our DFT code, r²SCAN single point, 4 runs (1 k-point): from 20 s (54 atoms) to 49 s (55 atoms, spin-polarised) on 4 vCPUs (Intel Xeon), summing to 1.9 min.", "Its runs, timed or not, include those on the perfect crystal, and any on an element, but not those behind its hull of competing phases."]}}